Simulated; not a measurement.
{"formula": "BaAsSe3", "space_group": "P2_1/c", "property": "point defect", "of": {"defect": "Cl on Se's site", "site": ["Se", "4e", 0.1269, 0.1938, 0.9536]}, "method": {"name": "DD-RSH-CAM supercell at one k-point, with the atoms held where r²SCAN+rVV10 left them after a search in PBEsol, and corrected for its size", "program": "VASP 6.6.1, with our DFT code for the band gap and the permittivities, and pydefect 0.10.1 for the correction", "known_error": "Seventeen donors' levels were 0.19 eV from measured ones on average, but the six deeper than 0.1 eV were 0.4 off and the worst 1.7."}, "notes": ["VASP then ran DD-RSH-CAM on four of the defect's structures and on the perfect cell, with the atoms held. Those are the states that were stable in r²SCAN or might become so, and the hybrid hasn't tested any other charge. The valence-band top is the perfect cell's highest level, moved by r²SCAN's step from its k-point to the true top, and the gap of 2.9 eV is DD-RSH-CAM's by our DFT code. DD-RSH-CAM's share of exact exchange falls from 100% at short range to 16% at long range, which is the inverse of the crystal's electronic permittivity, and is half way between at 0.4 Å.", "Only the nearest neighbours are listed, so longer bonds may be left out.", "The remaining notes are on the crystal's structure and ground state.", "The gap in r²SCAN+rVV10 is typically 20 to 30% too narrow, by our tests."], "values": {"host_band_gap_eV": 2.86, "stable_charges": [1, -1], "further_charges_may_be_stable": true, "transition_levels": [{"charges": "+1/-1", "above_valence_band_eV": 1.44, "below_conduction_band_eV": 1.42}]}, "structure": {"cell": {"a": 7.187, "b": 8.158, "c": 12.392, "beta": 124.15}, "sites": [["Ba", "4e", 0.207, 0.1025, 0.2495], ["As", "4e", 0.1257, 0.614, 0.067], ["Se", "4e", 0.1269, 0.1938, 0.9536], ["Se", "4e", 0.2936, 0.7083, 0.965], ["Se", "4e", 0.3602, 0.5047, 0.2722]], "relaxed_in": "r²SCAN+rVV10", "starting_structure": "a calculated one from the Alexandria database"}, "ground_state": {"method": "r²SCAN+rVV10", "program": "our DFT code", "energy_above_hull_meV_per_atom": 11, "magnetic_order": "none"}, "notes_on_the_results": {"notes": ["Charges from +1 to −1 were calculated, in a supercell of 60 atoms whose images lie 10.9 Å apart. There, at one mean-value k-point, away from Γ, VASP relaxed twelve defect structures with PBEsol, and then, with r²SCAN+rVV10, the best at each charge that the defect held. A relaxation stops, often at its first step in the second functional, once it is predicted to gain under 4 meV more in the first or 8 meV in the second, and that gain is counted. One that runs out of steps may have up to 50 meV left. The size correction (after Kumagai and Oba) uses a static permittivity of 9.6 to 11.0 by axis. Of three sites it is on the one that is lowest at a charge of +1, by 0.06 and 0.14 eV in PBEsol. Its other charges were started only there, and on another site its levels may differ.", "As the Fermi level rises through the gap, the defect's charge goes from +1 to −1. (+1/−1) lies 1.44 eV above the valence-band top and 1.42 eV below the conduction-band bottom. It takes more than one electron at once, but there the charge 0 lies 0.04 eV higher, so near that a negative U isn't shown.", "Counting from the valence-band top, the study from r²SCAN+rVV10's energies, in HSE06's gap of 2.4 eV, has (+1/0) at 1.04 eV; (0/−1) at 1.15 eV. That puts (+1/0) 1.38 eV and (0/−1) 1.27 eV below HSE06's conduction-band bottom. That study's energy at a charge of 0 isn't plain r²SCAN's, whose self-interaction tends to spread a carrier. The trapped hole's energy is taken from its orbital, as calculated in the same structure without that carrier.", "At a charge of +1, it has 1 As at 2.39 Å, where Se had 1 As at 2.30 Å. At a charge of −1, it has 1 As at 3.05 Å, 3 Ba at 3.11 to 3.28 Å and 3 Se at 3.30 to 3.56 Å, where Se had 1 As at 2.30 Å and 1 Ba at 3.34 Å, and lies 0.6 Å off the site, and one Se atom has moved 0.8 Å away from the defect's site.", "With self-interaction taken out, the study in r²SCAN traps a hole 1.15 eV from the valence-band top, at a charge of 0. Methods can differ by half an eV or more on such a carrier, even on one structure."]}, "run_times": {"this_property": ["Our DFT code, r²SCAN DFPT permittivity and Born charges with their ground state (20 atoms, 24 k-points, further k-points of its own for the field's response): 40 s on 16 vCPUs (AMD EPYC).", "Our DFT code, RPA@r²SCAN dielectric matrix at one q-point with its ground state (20 atoms, 2 k-points, 2,508 empty bands, 100 eV screening cutoff): 4.3 min on 16 vCPUs (Intel Xeon).", "Our DFT code, DD-RSH-CAM single point (20 atoms, 24 k-points): 4.5 min on 32 vCPUs (Intel Xeon).", "Our DFT code, DD-RSH-CAM's screened stand-in single point with band energies (20 atoms, 24 k-points, bands at 5 k-points): 4.1 min on 32 vCPUs (AMD EPYC).", "Our DFT code, r²SCAN single point (20 atoms, 24 k-points): 21 s on 4 vCPUs (AMD EPYC).", "Our DFT code, r²SCAN single point (20 atoms, 72 k-points): 15 s on 16 vCPUs (AMD EPYC).", "Our DFT code, r²SCAN single point with band energies, 4 runs (20 atoms): from 12 s (36 k-points, bands at 4 k-points) to 21 s (24 k-points, bands at 36 k-points) on 16 vCPUs (AMD EPYC), summing to 71 s.", "Our DFT code, HSE06 single point with band energies (20 atoms, 24 k-points, bands at 5 k-points): 5.6 min on 32 vCPUs (AMD EPYC).", "Our DFT code, r²SCAN DFPT Γ-point phonons, permittivity and Born charges with their ground state (20 atoms, 24 k-points, further k-points of its own for the field's response): 2.4 min on 16 vCPUs (AMD EPYC).", "pydefect, finite-size charge corrections, 41 runs: 2 to 4 s each on 4 vCPUs (AMD EPYC), summing to 1.7 min.", "Its runs, timed or not, include those on the perfect crystal, and the semilocal search for the defect's structures."]}}